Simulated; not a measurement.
{"formula": "Co2(SeO3)F2", "space_group": "Pnma", "property": "magnetic ground state among collinear orders", "method": {"name": "r²SCAN+U (U = 2.3 eV on Co)", "program": "dft", "known_error": "On oxides and halides with a U in our tests, it told rightly whether a magnet has a net moment or is an antiferromagnet in 158 of 184, missed measured ordered moments by 0.3 μB on average, and gave an order to 10 of 11 that really have none. Its competing phases and elements may have used one too. Put on one zero, their energies agreed within 0.13 meV per atom in nine of ten, but about one magnetic run in fifty ended in another state."}, "notes": ["The moments are spins alone, and a site's is that within a sphere whose radius is about 0.4 of its atom's shortest bond.", "In our tests on oxides, the gap in r²SCAN with a U missed measured ones by 0.5 eV on average, and was about as often too wide as too narrow."], "caution": "Some of these results are doubtful; see the notes after them.", "values": {"magnetic_order": "antiferromagnetic", "kind_of_order_is_decided_in_this_method": true, "net_moment_μB_per_formula_unit": 0.0, "site_moments_μB": {"Co": [2.63, -2.63], "F": [0.03, -0.03]}, "list_of_orders": [{"order": "the ground state's order (spins opposed in all of the Co–Co pairs at 3.24 Å, all at 3.29 Å, none at 3.65 Å and all at 3.70 Å)", "energy_meV_per_magnetic_atom": -10.4}, {"order": "spins opposed in none of the Co–Co pairs at 3.24 Å, none at 3.29 Å, all at 3.65 Å and all at 3.70 Å", "energy_meV_per_magnetic_atom": -8.7}, {"order": "spins opposed in half of the Co–Co pairs at 3.24 Å, half at 3.29 Å, half at 3.65 Å and half at 3.70 Å", "energy_meV_per_magnetic_atom": -8.2}, {"order": "spins opposed in 3/4 of the Co–Co pairs at 3.24 Å, 3/4 at 3.29 Å, 1/4 at 3.65 Å and 3/4 at 3.70 Å", "energy_meV_per_magnetic_atom": -8.2}, {"order": "parallel spins", "energy_meV_per_magnetic_atom": 0}]}, "structure": {"cell": {"a": 7.299, "b": 10, "c": 5.337}, "sites": [["Co", "8d", 0.0927, 0.0651, 0.2469], ["Se", "4c", 0.3162, 0.25, 0.6476], ["O", "4c", 0.164, 0.25, 0.3964], ["O", "8d", 0.0423, 0.6204, 0.0742], ["F", "8d", 0.1584, 0.5456, 0.5739]], "relaxed_in": "r²SCAN+U (U = 2.3 eV on Co)", "starting_structure": "a measured one from the Crystallography Open Database"}, "ground_state": {"method": "r²SCAN+U", "program": "dft", "energy_above_hull_meV_per_atom": 0}, "notes_on_the_results": {"notes": ["By their coarse meshes of k-points, the list's energies can be several meV off.", "Spins are opposed in all of the Co–Co pairs at 3.24 Å and in all at 3.29 Å. The spins form alternating (011) layers, 1.7 to 3.0 Å apart.", "This is the lowest state found from 36 collinear starts. The list's distances and energies, per Co, are from rougher runs with fewer k-points, on the structure relaxed from parallel spins. With the full k-points, and relaxed only where that promised a gain, this state lies 10.4 meV per Co below parallel spins. Relaxing this order promised next to no gain, so its structure is the one to which the parallel start relaxed. The list leaves out further states, from −7.8 up.", "The electrons with a U may settle in several states, and this is the lowest that a search found in this cell."]}}